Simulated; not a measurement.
{"property": "core-level binding energies and their shifts (XPS)", "molecule": "TaI5", "molecule_name": "tantalum pentaiodide", "structure_from": "One conformer of a single free molecule, which r²SCAN+rVV10 in our DFT code relaxed from the learned potential OrbMol's. Some such vapours are largely dimers, and some of these compounds may never have been made.", "series": ["Core levels of compounds of Ta, as free molecules, changing the ligands"], "definition": "A binding energy is the energy that takes one electron out of that atom's core shell, with the other electrons relaxed and the nuclei held, as in the main line of an X-ray photoelectron spectrum (XPS). It counts from the vacuum level. A shift is this line less the other, so that a positive one is a higher binding energy. Its initial-state part is the change in the depth of the shell's Kohn–Sham level without a hole, and its final-state part is the rest, which is negative where the hole is better screened. Satellites, multiplets and vibrations are left out.", "method": "Plane-wave PAW DFT in VASP 6.6.1, in r²SCAN, HSE06, RPBE and PBEsol, all on that one structure, with a cutoff of 450 eV, real-space projectors, Gaussian smearing of 0.05 eV and a cube 16 Å wide, with the Coulomb kernel cut off. The PAW files are Ta_pv and I. Each energy is the difference of two self-consistent total energies, with and without the hole (ΔSCF). The hole is spherical and has no spin, and the rest of the core is frozen. The runs have no spin. The electron leaves the molecule. With a hole the bands' fillings are held, with few or no empty bands, so VASP's warnings of too few bands and of their order are expected. The energy is minimised until a step gains under 3 meV, or for at most 40 steps (twice, if those still gain over 30), in PBEsol from the ground state's orbitals, and then in each other functional from the last one's. That aims at the state which grows out of the ground state, though where the hole pulls an empty level down, electrons can drift into it. Charges are Bader's, from critic2, and count the hole's own. They're only a rough guide to a shift, since a hole makes its atom's basin swell, and the border between two atoms of one element moves easily.", "scale": "The calculation gives only differences, so each functional is made to match one measured line of each element, which no shift depends on: Ta 4f7/2 at 21.6 eV from the Fermi level in tantalum (as given by the X-Ray Data Booklet), with HSE06 made to match r²SCAN on TaCl5 gas instead; I 3d5/2 at 627.56 eV in HI gas (as given by Beach, 1985). ", "known_errors": "Our lab check was on free molecules. r²SCAN missed 90 measured shifts between two gases or two atoms of one by 0.14 eV on average, or 7% of their mean size (HSE06 by 0.16 eV, RPBE by 0.21 eV and PBEsol by 0.17 eV), and by 0.8 at most, and had the right sign in 86 of the 86 of 0.2 eV or more. That met our own marks. It didn't cover all of this molecule's elements. A transition metal's own line in a compound is less sure: r²SCAN missed 6 measured shifts of Ti, Cr, Fe and Co between gases by 0.45 eV on average, or 18% (HSE06 by 0.30 eV). The scale of Ta is set in a metallic crystal, and carries over to other materials less well. On such scales r²SCAN's binding energies of gases were off from measurements by -0.1 to +0.1 eV for Sn, -1.2 to -0.3 eV for Ti, -1.1 to -0.3 eV for Cr, +0.3 to +0.4 eV for Fe and +0.2 to +0.9 eV for Co (at most 0.3%), and no other element was tested. A distance between such a line and another element's has that error too, and shifts between like compounds should be surer. On the molecules by which we chose the PAW files, r²SCAN's shifts differed on average from those of all-electron PySCF, whose whole core relaxes, by 0.19 eV for Ta (6%; 3 molecules; 0.07 eV in the final-state part alone) and 0.05 eV for I (1%; 3 molecules; 0.32 eV in the final-state part alone). A line also depends on its structure: bonds 0.02 Å shorter moved one molecule's Hf 4f by 0.22 eV.", "second_code": "PySCF repeated the shifts on the same structures, also with a spherical hole that has no spin, but always in the line's own shell, and with the whole core relaxed. Its r²SCAN has all electrons, scalar relativity (X2C), and Dyall's triple-zeta basis, with its core functions on the hole's atom. That missed 84 of our check's measured shifts by 0.14 eV on average, or 7%, where VASP's r²SCAN missed them by 0.13.", "lines": [{"line": "Ta 4f7/2", "atom": "Ta1", "which_is": "Ta bonded to 5 I", "atoms_like_it_with_itself": 1, "bond_lengths_ang": {"I": [2.65, 2.65, 2.65, 2.71, 2.71]}, "binding_energy_eV": {"r²SCAN": 32.25, "HSE06": 32.25, "RPBE": 31.73, "PBEsol": 31.78}, "shifts": [{"from": "free TaCl5's Ta bonded to 5 Cl", "eV": {"r²SCAN": -1.6, "HSE06": -1.6, "RPBE": -1.57, "PBEsol": -1.47}, "initial-state_part_in_r²SCAN_eV": -0.7, "final-state_part_in_r²SCAN_eV": -0.9}], "that_shift_in_PySCF": {"eV": {"r²SCAN": null}, "why_null": {"r²SCAN": "It didn't converge with the hole on its atom."}}, "in_r²SCAN": {"bader_charge_without_and_with_the_hole_e": [1.82, 1.31]}}, {"line": "I 3d5/2", "atom": "I2", "which_is": "I bonded to Ta", "atoms_like_it_with_itself": 2, "bond_lengths_ang": {"Ta": [2.71]}, "binding_energy_eV": {"r²SCAN": 625.67, "HSE06": 625.72, "RPBE": 625.61, "PBEsol": 625.71}, "shifts": [{"from": "free HI's I bonded to H", "eV": {"r²SCAN": -1.89, "HSE06": -1.84, "RPBE": -1.95, "PBEsol": -1.85}, "initial-state_part_in_r²SCAN_eV": -0.21, "final-state_part_in_r²SCAN_eV": -1.68}], "that_shift_in_PySCF": {"eV": {"r²SCAN": -1.77}}, "in_r²SCAN": {"bader_charge_without_and_with_the_hole_e": [-0.39, 0.13]}}, {"line": "I 3d5/2", "atom": "I3", "which_is": "I bonded to Ta", "atoms_like_it_with_itself": 3, "bond_lengths_ang": {"Ta": [2.65]}, "binding_energy_eV": {"r²SCAN": 626.17, "HSE06": 626.22, "RPBE": 626.08, "PBEsol": 626.17}, "shifts": [{"from": "free HI's I bonded to H", "eV": {"r²SCAN": -1.39, "HSE06": -1.34, "RPBE": -1.48, "PBEsol": -1.39}, "initial-state_part_in_r²SCAN_eV": 0.2, "final-state_part_in_r²SCAN_eV": -1.59}], "that_shift_in_PySCF": {"eV": {"r²SCAN": -1.27}}, "in_r²SCAN": {"bader_charge_without_and_with_the_hole_e": [-0.34, 0.17]}}], "agreement_of_the_functionals": {"shifts_whose_sign_they_agree_on": 3, "shifts_whose_sign_they_disagree_on": 0, "their_mean_span": "0.13 eV, or 8% of the shifts' mean size"}, "structure": {"about": "In Å. The atoms with lines are numbered.", "atoms": ["Ta1 0.00 0.00 0.00", "I2 0.00 2.37 1.31", "I3 -1.75 -0.96 1.74", "I -0.84 1.22 -2.20", "I 2.59 -0.26 0.46", "I 0.00 -2.37 -1.31"]}, "run_times": ["a molecule's ground state and core hole in PySCF, in r²SCAN, 3 runs (6 atoms): 340 to 1,416 s each on 16 vCPUs (AMD EPYC)."]}